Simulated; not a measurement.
{"formula": "Cs2OsCl6", "space_group": "Fm-3m", "property": "orbital make-up of the electronic states", "method": {"name": "r²SCAN+rVV10, with Löwdin's projections of the states", "program": "our DFT code", "known_error": "In our tests on 61 crystals, our DFT code and VASP agreed within 0.05 eV on a centre and 1 point on a share nine times in ten, but another choice of orbitals often changes a share by 10 to 60% of itself, and typically moves a centre by 0.1 eV, or by 0.3 for an early metal's d and 0.7 for a metal's p."}, "notes": ["Our DFT code projects the states on free atoms' orbitals, made orthogonal by Löwdin's method, and our own script averages over energy, so counts and shares are approximate.", "A shell's centre is the mean energy of the middle 80% of its filled states, over all its element's atoms, and its marks are the means around their 10% and 90% points. Its count includes its share of the bonds, so a formally empty shell has one too.", "Energies are from the valence-band top, and states are counted down to −12 eV, or −17 for Cs 5p and Cl 3p. A shell may have gaps between its marks, so its centre is a mean and needn't be a level. Weight in a distant band can pull a mark far out, and the centre too.", "The shares of the highest filled and the lowest empty state are means over any states that are degenerate with them. Those within 0.3 eV can differ, since a flatter band nearby can outweigh that state.", "The rest of the states lies in shells that aren't named, such as most elements' outer s, or in no orbital, as between the atoms. Most metals' empty p shells aren't projected on, so their neighbours' counts and shares take in part of that weight.", "The empty d shell of Cs isn't projected on, so the other atoms' shares take in part of that weight.", "These states are calculated without spin–orbit coupling, which would split Cs 5p and Os 5d, and could mix or swap the make-up of the band edges.", "The remaining notes are on the crystal's structure and ground state.", "The ground state's two gaps alone don't show whether spin–orbit coupling has inverted the bands.", "Without a U, the gap in r²SCAN+rVV10 of a compound with moments on an open d shell can be several times too narrow.", "With spin–orbit coupling a gap in r²SCAN+rVV10 is usually too narrow, unless the bands are inverted, so it needn't be nearer the real one than the gap without.", "The magnetic orders were compared without spin–orbit coupling, which is strong on Os, and can change which is lowest.", "r²SCAN+rVV10 can choose the wrong magnetic order, or give one to a crystal that really has none."], "caution": "The crystal's structure or ground state is in some doubt; see the notes after the results.", "structure": {"cell": {"a": 10.124}, "sites": [["Cs", "8c", 0.25, 0.25, 0.25], ["Os", "4a", 0, 0, 0], ["Cl", "24e", 0.2317, 0, 0]], "relaxed_in": "r²SCAN+rVV10", "starting_structure": "a calculated one, made by putting other elements into a structure from the Materials Project or the Crystallography Open Database and relaxing it with the learned potential PET-OMat"}, "values": {"filled_shells": {"Cs 5p": {"electrons_per_atom": 6.0, "centre_eV": -7.42, "lower_mark_eV": -7.6, "upper_mark_eV": -6.7}, "Os 5d": {"electrons_per_atom": 6.0, "centre_eV": -3.54, "lower_mark_eV": -5.5, "upper_mark_eV": -0.3}, "Cl 3p": {"electrons_per_atom": 5.5, "centre_eV": -3.23, "lower_mark_eV": -5.4, "upper_mark_eV": -1.9}}, "shares_within_0.3_eV_of_the_valence_band_top_percent": {"Os 5d": 66, "Cl 3p": 31, "the rest": 3}, "shares_within_0.3_eV_of_the_conduction_band_bottom_percent": {"Os 5d": 70, "Cl 3p": 27, "the rest": 3}, "shares_of_the_highest_filled_state_percent": {"Os 5d": 65, "Cl 3p": 33, "the rest": 2}, "shares_of_the_lowest_empty_state_percent": {"Os 5d": 70, "Cl 3p": 27, "the rest": 3}, "other_spins_edge_below_the_valence_band_top_eV": 0.48, "other_spins_edge_above_the_conduction_band_bottom_eV": 1.56, "top_and_bottom_have_opposite_spins": false}, "ground_state": {"method": "r²SCAN+rVV10", "program": "our DFT code", "energy_above_hull_meV_per_atom": 0, "magnetic_order": "ferromagnetic", "kind_of_order_is_decided_in_this_method": false}, "notes_on_the_results": {"notes": ["The highest energy at which Cs 5p holds most of the states is −7.27 eV, and the next band begins 1.00 eV above that.", "The remaining notes are on the crystal's structure and ground state.", "A distortion to a lower symmetry strains the crystal by up to 0.2%, which is averaged out in the structure that is given.", "By the formula's charges, its Os has four 5d electrons, and in an octahedron spin–orbit coupling usually leaves such an ion with no moment (J = 0). So the real crystal may well have no moments on Os, and no order of them. In our tests K₂OsBr₆ and Ba₂YIrO₆ kept their moments even with the coupling, though both are really non-magnetic (Warzanowski et al., doi:10.1103/PhysRevB.108.125120, 2023; and Hammerath et al., arXiv:1707.06027, 2017)."]}, "run_times": {"this_property": ["Our DFT code, r²SCAN+rVV10 single point with density of states (9 atoms, 5×5×5 k-mesh, 10×10×10 k-mesh for the density of states, spin-polarised): 19 s on 16 vCPUs (AMD EPYC)."]}}